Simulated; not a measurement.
{"formula": "GdAsTe", "space_group": "Pnma", "property": "band gap", "method": {"name": "HSE06, without phonons or spin–orbit coupling, but for the values that name the coupling", "program": "dft"}, "notes": ["HSE06's band edges were sought on its k-mesh, at points where the ground state's bands lie at or near their edges, and where its own levels pointed to a narrower gap. So a place that symmetry doesn't fix is usually taken from those bands, and is only rough.", "That is with the moments along c, and is only an estimate, since a magnet's band edges may be other states in the two methods.", "Coordinates of k are in the reciprocal axes of the conventional cell.", "The remaining notes are on the crystal's structure and ground state.", "r²SCAN+rVV10 can choose the wrong magnetic order, or give one to a crystal that really has none."], "values": {"band_gap_eV": 0.52, "gap_type": "indirect", "valence_top_at": "near k = (0.31, 0, 0.04)", "conduction_bottom_at": "zone-boundary point k = (0.5, 0, 0.5)", "least_direct_gap_eV": 0.56, "least_direct_gap_at": "near k = (0.5, 0, 0.46)", "band_gap_with_spin_orbit_eV": 0.48}, "structure": {"cell": {"a": 7.58, "b": 4.061, "c": 9.965}, "sites": [["Gd", "4c", 0.2296, 0.25, 0.1582], ["As", "4c", 0.0948, 0.25, 0.4609], ["Te", "4c", 0.0862, 0.25, 0.8511]], "relaxed_in": "r²SCAN+rVV10", "starting_structure": "a measured one from the Crystallography Open Database"}, "ground_state": {"method": "r²SCAN+rVV10", "program": "dft", "energy_above_hull_meV_per_atom": 0, "band_gap_eV": 0.31, "band_gap_with_spin_orbit_eV": 0.28, "magnetic_order": "antiferromagnetic"}, "notes_on_the_results": {"notes": ["The gap with spin–orbit coupling is HSE06's, less the 0.04 eV that the coupling takes from the gap in r²SCAN+rVV10 on this structure.", "The coupling changes the ground state's gap by at most a third, and on average narrows its direct gaps by under a third of the least one, so the bands are taken not to be inverted by it."], "on_the_method": {"known_error": "In our tests on 27 semiconductors to which it gave under 1 eV, HSE06 missed the measured gap by 0.2 eV on average."}}, "run_times": {"this_property": ["HSE06 single point with band energies (12 atoms, 45 k-points, bands at 7 k-points, spin-polarised): 3.2 min on 16 vCPUs (Intel Xeon Platinum 8259CL).", "PBEsol+U single point, 2 runs (12 atoms, 8 k-points, spin-polarised): 11 to 14 s each on 4 vCPUs (Intel Xeon 6975P-C).", "PBEsol+U search for the lowest filling of the orbitals (12 atoms, 8 k-points, spin-polarised, light settings): 57 s on 4 vCPUs (Intel Xeon Platinum 8175M).", "HSE06 single point with band energies (12 atoms, 45 k-points, bands at 7 k-points, spin-polarised): 9.8 min on 16 vCPUs (Intel Xeon).", "Together these used 3.6 vCPU-hours."]}}